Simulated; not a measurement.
{"formula": "Y2Sc4Au3C3", "space_group": "C2/c", "property": "Bader charges", "method": {"name": "r²SCAN, with Bader's analysis of the density", "program": "our DFT code", "known_error": "In our tests on over 100 crystals, our DFT code's and VASP's mean charges of an element differed by 0.01 e in the median, and by about 0.3 e at most, in perchlorates, where our DFT code's match a calculation with all the electrons."}, "notes": ["Sites are numbered by element in the order of the structure's list, and are given only where an element's atoms differ by 0.05 e or more.", "A Bader charge is not an oxidation state: in a salt it's usually smaller, and in an alloy it also counts how the atoms share the space.", "Our own script averages the atoms' charges, and gives any maximum of the density on a bond between two like atoms of a non-metal or metalloid to those atoms.", "Electrons between the atoms, as in an electride, count as an atom's unless the density has a maximum there.", "The values leave out spin–orbit coupling."], "caution": "The crystal's structure or ground state is in some doubt; see the notes after the results.", "structure": {"cell": {"a": 10.363, "b": 5.969, "c": 14.148, "beta": 104.2}, "sites": [["Y", "8f", 0.0447, 0.0813, 0.8901], ["Sc", "8f", 0.1119, 0.4118, 0.083], ["Sc", "8f", 0.2254, 0.4184, 0.4171], ["Au", "4e", 0, 0.4756, 0.25], ["Au", "8f", 0.2177, 0.1321, 0.2503], ["C", "4c", 0.25, 0.25, 0], ["C", "8f", 0.0845, 0.2561, 0.4991]], "relaxed_in": "r²SCAN", "starting_structure": "a calculated one from the Open Quantum Materials Database"}, "values": {"mean_charges_e": {"Y": 1.8, "Sc": 1.66, "Au": -1.19, "C": -2.23}, "charges_of_unlike_sites_e": {"Au1": -1.13, "Au2": -1.21}, "mean_basin_volumes_Å3": {"Y": 15.5, "Sc": 10.3, "Au": 28.2, "C": 18.4}}, "ground_state": {"method": "r²SCAN", "program": "our DFT code", "energy_above_hull_meV_per_atom": 51, "magnetic_order": "ferromagnetic", "kind_of_order_is_decided_in_this_method": false}, "notes_on_the_results": {"notes": ["The remaining notes are on the crystal's structure and ground state.", "The magnetic order is undecided, since the lowest states are too close to rank with confidence. DFT often gives a metal weak moments that the real one lacks, so this one's may not be real."]}, "run_times": {"this_property": ["Our DFT code, r²SCAN single point with Bader charges (24 atoms, 243 k-points, spin-polarised): 3.2 min on 16 vCPUs (Intel Xeon)."]}}